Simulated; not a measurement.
{"formula": "CaSnBi", "space_group": "Cmcm", "property": "Mössbauer parameters", "of": {"nucleus": "119Sn"}, "method": {"name": "r²SCAN+rVV10", "program": "dft", "known_error": "In our tests its isomer shifts missed 27 measured ones by 0.12 mm/s on average, and its splittings were typically a quarter off, and too large for tin(II)."}, "notes": ["The parameters are for atoms at rest. Velocities are for the γ ray of 23.87 keV. The splitting has the sign of eQVzz, for the excited level's tabulated quadrupole moment Q of −132 mb (Stone, IAEA, INDC(NDS)-0833, 2021).", "The isomer shift is against CaSnO₃ or SnO₂, from the density at the nucleus by a straight line that is fitted to the measured shifts of 27 sites. How well it ranks similar crystals hasn't been tested.", "Spin–orbit coupling is left out, which can move the gradients at and beside Sn and Bi. In our tests it moved some heavy elements' by next to nothing, and Bi's in Bi₂Se₃ by over half."], "structure": {"cell": {"a": 4.578, "b": 16.971, "c": 4.435}, "sites": [["Ca", "4c", 0, 0.0974, 0.25], ["Sn", "4c", 0, 0.7434, 0.25], ["Bi", "4c", 0, 0.4297, 0.25]], "relaxed_in": "r²SCAN+rVV10", "starting_structure": "a calculated one from the Alexandria database"}, "values": {"sites": {"Sn": {"isomer_shift_mm_per_s": 2.48, "quadrupole_splitting_mm_per_s": 0.58, "Vzz_1e21_V_per_m2": -6.9, "asymmetry": 0.27, "Vzz_axis": "along b"}}}, "ground_state": {"method": "r²SCAN+rVV10", "program": "dft", "energy_above_hull_meV_per_atom": 72, "magnetic_order": "none"}, "notes_on_the_results": {"notes": ["By Löwdin's projections, Sn's valence shell holds 1.58 s and 2.62 p electrons, of which the p orbital along the axis of Vzz holds 0.98 electrons, and the two across it 0.82 each on average. These counts move charge from anions to cations, so they compare only between sites with like neighbours, and to about 0.03 electron. In our tests an imbalance of under 0.2 electron followed the gradient poorly. In a few test crystals an s electron was worth about +3.6 mm/s of shift, and a p electron −0.4."]}, "run_times": {"this_property": ["r²SCAN+rVV10 single point with electric field gradients, 2 runs (6 atoms): 12 s (1,050 k-points) and 15 s (2,400 k-points) on 16 vCPUs (AMD EPYC).", "r²SCAN+rVV10 single point (6 atoms, 512 k-points): 31 s on 4 vCPUs (AMD EPYC).", "Together these used 9.3 vCPU-minutes."]}}